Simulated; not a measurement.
{"formula": "GdAgSi", "space_group": "P-62m", "property": "a calculation that gave no result", "of": {"calculation": "a search for hops corrected by DFT", "settings": {"ion": "Ag", "by": "interstitial", "directions": 3}}, "method": {"name": "a search for hops corrected by DFT, for the crystal as relaxed in r²SCAN", "program": "UPET 0.3.1, and the DFT code"}, "notes": ["The remaining notes are on the crystal's structure and ground state.", "r²SCAN can choose the wrong magnetic order in a metal."], "caution": "The crystal's structure or ground state is in some doubt; see the notes after the results.", "structure": {"cell": {"a": 7.087, "c": 4.226}, "sites": [["Gd", "3f", 0.4173, 0, 0], ["Ag", "3g", 0.7512, 0, 0.5], ["Si", "1a", 0, 0, 0], ["Si", "2d", "1/3", "2/3", 0.5]], "relaxed_in": "r²SCAN", "starting_structure": "a calculated one from the Materials Project"}, "ground_state": {"method": "r²SCAN", "program": "dft", "energy_above_hull_meV_per_atom": 0, "magnetic_order": "antiferromagnetic", "kind_of_order_is_decided_in_this_method": false}, "notes_on_the_results": {"notes": ["No barrier is given for interstitial Ag in all three directions, since DFT didn't settle the saddle in 10 steps from the learned potential's structure. The search ran in the learned potential PET-OMat, in a supercell of 108 atoms that repeats every 12.7 Å, with the crystal's lattice held. The interstitial is neutral, since the crystal is a metal. As the potential relaxes it in this supercell, without DFT, the interstitial can rest in several forms. Form A is a pair of Ag atoms 2.47 Å apart that share one Ag site. Form B, which is 0.41 eV higher, is a pair of Ag atoms 2.49 Å apart that share one Ag site. Form C, which is 0.42 eV higher, is at (0.00, 0.29, 0.46), with 2 Ag at 2.52 Å, 3 Si at 2.58 to 2.75 Å and 2 Gd at 2.63 to 2.75 Å. Form D, which is 0.72 eV higher, is at (0.00, 0.00, 0.50), with 2 Si at 2.43 Å and 3 Ag at 2.48 Å. In r²SCAN, form A is the lowest, and form C is 0.10 eV higher, form B is 0.11 eV higher and form D is 0.48 eV higher. Energies are counted from the interstitial's lowest form, and the potential's values, in the same supercell, are in brackets. Those values, all of the potential's other figures below and the lengths of the hops come from structures that the potential relaxed and DFT didn't. The interstitial's hops calculated in r²SCAN are one from form C to form B, of 0.94 Å in the ab plane, with its saddle at 0.11 eV (0.43); one from form A to form B, in which 3 atoms move together, by 2.60, 1.24 and 0.94 Å, at 0.31 eV (0.49); one from form A to form B, in which 2 atoms move together, by 2.02 and 1.56 Å, at 0.31 eV (0.51); one from form A to form C, in which 2 atoms move together, by 2.24 and 1.24 Å, at 0.32 eV (0.49); one from form A to form D, in which 2 atoms move together, by 2.21 and 1.24 Å, at 0.48 eV (0.72); one from form C to form D, in which 2 atoms move together, by 3.25 and 1.76 Å, at 0.63 eV (0.87); one from form B to form D, in which 3 atoms move, but not in step, by 3.33, 1.74 and 0.94 Å, at 0.66 eV (0.87); one from form C to form B, in which 3 atoms move, but not in step, by 3.33, 1.95 and 0.94 Å, at 0.66 eV (0.87); another from form C to form B, in which 3 atoms move, but not in step, by 3.33, 1.95 and 0.94 Å, at 0.66 eV (0.88); one from form A to form C, in which 2 atoms move together, by 3.33 and 1.24 Å, at 0.72 eV (0.88). DFT's steps broke off before they had settled the saddle at 0.72 eV, so that energy is only the last step's, and is no result. For the saddle at 0.66 eV, DFT's energy is that of a structure which the potential relaxed and DFT didn't. The potential's own energies, on structures that it relaxed and DFT didn't, give 0.87 eV in this supercell. Taken as they stand, DFT's give a path in all three directions at 0.63 eV. That figure comes from a run that broke down, so it is no result. The path also needs 1 other kind of hop, with a lower saddle, which only the potential calculated. In the supercell the potential has 0.26 eV for the saddle that limits its own easiest path, and on the same structures, with no atom moved, a second potential, MACE-MPA-0, has 0.27 eV.", "The remaining notes are on the crystal's structure and ground state.", "Learned potentials relaxed some other structures of this formula and put them higher, and DFT didn't calculate them, so one may still be lower.", "The magnetic order is undecided, since the lowest states are too close to rank with confidence."]}, "run_times": {"this_calculation": ["The learned potential PET-OMat, relaxations and nudged elastic bands for an interstitial's hops, then single points of the smaller cell in MACE-MPA-0 (109 atoms, at least 31 paths, minima and saddles relaxed again with 325 atoms): 75 min on 16 vCPUs (Intel Xeon).", "The learned potential PET-OMat, finite-difference Hessian to precondition DFT's steps, 14 runs (109 atoms): 90 s to 2.1 min each on 4 vCPUs (AMD EPYC), summing to 27 min.", "r²SCAN single point, 39 runs (109 atoms, 36 k-points, spin-polarised): 9.1 to 38 min each on 16 vCPUs, summing to 12 h.", "Together these used 219 vCPU-hours."]}}